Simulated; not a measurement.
{"formula": "Ag3AuIn3O8", "space_group": "P-1", "property": "refractive index and optical absorption", "method": {"name": "r²SCAN by independent particles, moved to HSE06's gap, without excitons, local fields, phonons or spin–orbit coupling", "program": "dft", "known_error": "We have no test on magnets, and in our tests on 54 other crystals with direct gaps over 1.2 eV, it missed the refractive index measured below the gap by 3% on average."}, "notes": ["The onsets share the error of HSE06's gap. We have no test on such magnets, and in our tests on 44 magnetic insulators of 3d metals HSE06 missed the measured gap by 0.7 eV on average.", "The remaining notes are on the crystal's structure and ground state.", "The gap of an oxide of Zn, Cd, In or tetravalent Sn in r²SCAN is often half the real one.", "r²SCAN can choose the wrong magnetic order, or give one to a crystal that really has none."], "caution": "Some of these results are doubtful; see the notes after them.", "structure": {"cell": {"a": 6.477, "b": 6.549, "c": 7.147, "alpha": 64.81, "beta": 67.85, "gamma": 60.78}, "sites": [["Ag", "1a", 0, 0, 0], ["Ag", "1c", 0, 0.5, 0], ["Ag", "1d", 0.5, 0, 0], ["Au", "1g", 0, 0.5, 0.5], ["In", "1b", 0, 0, 0.5], ["In", "1f", 0.5, 0, 0.5], ["In", "1h", 0.5, 0.5, 0.5], ["O", "2i", 0.1099, 0.6033, 0.6677], ["O", "2i", 0.1308, 0.0818, 0.681], ["O", "2i", 0.3518, 0.3939, 0.3475], ["O", "2i", 0.3733, 0.89, 0.3285]], "relaxed_in": "r²SCAN", "starting_structure": "a calculated one from the Alexandria database"}, "values": {"refractive_index_at_long_wavelengths": 2.39, "electronic_permittivity": 5.72, "refractive_index_at_589_nm": 2.29, "refractive_index_at_589_nm_by_polarisation": {"at 56° from c": 2.13, "at 25° from b": 2.25, "at 38° from a": 2.49}, "birefringence_at_long_wavelengths": 0.329, "birefringence_at_589_nm": 0.361, "abbe_number": null, "onset_of_direct_absorption_at_1_per_μm_eV": 1.46, "onset_above_band_gap_eV": 0.19, "onset_of_direct_absorption_at_10_per_μm_eV": 1.63, "direct_absorption_at_589_nm_per_μm": 1.6, "efficiency_of_an_ideal_solar_cell_0.5_μm_thick_by_direct_absorption_percent": 26.6}, "ground_state": {"method": "r²SCAN", "program": "dft", "energy_above_hull_meV_per_atom": 113, "magnetic_order": "antiferromagnetic"}, "notes_on_the_results": {"notes": ["Every transition is moved up by 0.81 eV, which makes the least direct gap 1.41 eV, as in HSE06. The band gap in HSE06 is 1.26 eV, and without phonons nothing is absorbed between the two.", "The transition across r²SCAN's least direct gap is forbidden or nearly so: its Kane energy 2|p|²/m is under 0.01 eV. No transition at that point up to 3.0 eV higher has a mean Kane energy of 1 eV.", "Some polarisation reaches 1 per μm at 1.42 eV, and at 1.57 eV all of them do, a spread of 0.15 eV. The first polarisation lies at 50° from c and the last at 53° from c, 76° apart.", "Up to 8 eV, the mean ε₂, smoothed by 0.1 eV, has peaks of 4.5 at 1.7 eV, 3.6 at 2.8 eV and 5.9 at 5.1 eV.", "Light of 589 nm lies above the direct gap, so the index there is the real part of a complex one, which we haven't tested and which can change fast with the wavelength. The mean index rises by 0.6800 from 656 to 486 nm, for an Abbe number of 1.9, which doesn't count, since the crystal absorbs at or near those wavelengths.", "Sunlight (AM1.5G) offers 37.0 mA/cm² above the band gap of 1.26 eV, of which a film 500 nm thick on a mirror, with no reflection at its front, absorbs 30.0 by direct transitions. With only the radiative loss of a perfect absorber with that gap, a film's efficiency would be 26.6%. That is as uncertain as the absorption near the edge.", "The shift exceeds the gap that it corrects, so the strength of the absorption near the edge is uncertain. Where that absorption is strong, the index is uncertain too, even at long wavelengths. In a magnet one shift for all transitions is crude, and those within an ion's own shell, which colour many such crystals, are missing. If p, d or f levels of Au form a band edge, spin–orbit coupling mixes them, which can brighten a weak or forbidden transition, though not one that parity forbids, and can shrink the spread between polarisations.", "The remaining notes are on the crystal's structure and ground state.", "The crystal's relaxation began in space group C2/m with 15 atoms in the primitive cell, and didn't keep that symmetry."]}, "run_times": {"this_property": ["HSE06 single point with band energies (30 atoms, 18 k-points, bands at 6 k-points, spin-polarised): 58 s on 32 vCPUs (AMD EPYC).", "r²SCAN single point with independent-particle optics (30 atoms, 200 k-points, 260 bands, k·p interpolation between the k-points, spin-polarised): 6.1 min on 16 vCPUs (AMD EPYC).", "r²SCAN single point with independent-particle optics (30 atoms, 200 k-points, 1 k-point for the optics, 40 empty bands, spin-polarised): 3.2 min on 16 vCPUs (AMD EPYC).", "Together these used 3.0 vCPU-hours."]}}